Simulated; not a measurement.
{"material": "amorphous Si₀.₉Nb₀.₁O₂.₀₅ on Si", "family": "amorphous insulators on silicon, germanium and other cubic channels", "design": {"channel": "Si", "host": "Si", "guest": "Nb", "share": 0.1, "nitrogen": 0}, "what": "one periodic stack of amorphous Si₀.₉Nb₀.₁O₂.₀₅ and Si(001), with two interfaces", "formula": "Nb4O100Si125", "method": "A stack is periodic, with two abrupt interfaces on Si(001), and has no native oxide, interlayer, hydrogen or fixed charge. The insulator has just enough extra anions to take the electrons of the faces' cut bonds. The insulator was melted and quenched between the faces by the learned potential PET-MAD, with every mass set to 25 u, under restraints that keep the channel whole, its back bonds free of anions, the anions apart and the film unpolarised. Then r²SCAN relaxed it for up to about eight steps at one k-point, with the channel's inner planes held, and lined up the two sides by the potentials at their atoms. The insulator's edges are medians over 6 cells of the glass alone, which PET-MAD quenched and r²SCAN relaxed. They are from PBE0 with 1/ε∞ of exact exchange, in one snapshot of PET-MAD's zero-point and 300 K vibrations. The channel's edges are HSE06's at r²SCAN's lattice, with the valence edge raised as spin–orbit coupling raises r²SCAN's. The code is our DFT code, but for the channel's lattice and spin–orbit shift and the glass's ε∞, which are VASP's.", "check_against_measurements": {"summary": "This method failed its check, against internal photoemission from one group on 12 channels and photoemission from seven groups on silicon. Between channels, a change in the insulator's conduction edge over the channel's valence edge was 0.68 eV off (root mean square), where 0.5 was allowed and predicting no change gives 0.70. A change of insulator was 0.69 eV off for electrons, against 0.64, and 0.87 for holes, against 0.92. Without silica, both were about twice as far off as predicting no change. Against internal photoemission, the conduction edges of insulators other than silica lay 0.5 eV too low on silicon, on average, and 0.5 eV too high on germanium. Barriers for holes were 0.7 eV too high on average, and Al₂O₃'s and HfO₂'s on silicon 0.9 to 2.3 eV too high. Nine of the alloy channels weren't compared, SiGe among them. The channel's gap, which the barrier for electrons subtracts, is unchecked, as are the density, the permittivity and the bonds.", "properties": {}}, "caveats": ["The potential feels no long-range field, and it sets where the ions near the interface end up, and so the interface's dipole. Melting eight pairs again in r²SCAN moved their mean barriers by up to 0.7 eV, and the standard errors leave that out.", "A stack has a gap if r²SCAN gives it over 0.3 eV at its one k-point. The others are averaged in, and the mean is unsound if they are the majority.", "By our own rule, a cell is partly crystallised if its cations' strongest Bragg peak is over half a perfect crystal's. Glassy ones have 0.15 to 0.4 of it, and some lie between.", "The hybrid's gaps of these glasses can miss those of real films by about 2 eV either way. Silica's is 9.9 eV against a measured 8.9 (Afanas'ev and Stesmans, 2000)."], "against_photoemission": "This very pair wasn't compared. In the check's SiO₂ on Si, the insulator's conduction edge over the channel's valence edge is 0.11 eV below the median of 3 series of measurements (whose values span 0.2 eV), and the barrier for holes is 1.13 eV above the median of 5 series of measurements (whose values span 0.5 eV). This design may miss by another amount.", "this_stack": {"electron_barrier_ev": 2.355, "hole_barrier_ev": 5.143, "r2scan_gap_at_one_k_point_ev": 1.223}, "mean_of_all_stacks": {"electron_barrier_ev": 2.1, "hole_barrier_ev": 5.392, "percent_with_a_gap": 60.0}, "partly_crystallised": false, "strongest_bragg_peak_of_the_cations": 0.228, "mean_atom_of_the_channel_faces": {"bonds_to_insulator_anions": 2.0, "bonds_to_insulator_cations": 0.0, "bonds_along_the_face": 0.0, "share_with_under_four_bonds": 0.062}, "largest_force_left_ev_angstrom": 0.102, "quench_ps": 13.8, "structure_from_learned_potential": {"lattice_angstrom": [[10.88, 0.0, 0.0], [0.0, 10.88, 0.0], [0.0, 0.0, 32.012]], "sites_fractional": [["Si", 0.9617, 0.9827, 0.4219], ["Si", 0.2483, 0.1801, 0.431], ["Si", 0.0097, 0.4962, 0.4192], ["Si", 0.1937, 0.7255, 0.4296], ["Si", 0.5272, 0.9977, 0.4102], ["Si", 0.8004, 0.2988, 0.4304], ["Si", 0.4827, 0.5177, 0.429], ["Si", 0.7723, 0.7564, 0.4213], ["Si", 0.1352, 0.3487, 0.3872], ["Si", 0.3825, 0.1198, 0.3781], ["Si", 0.1137, 0.8752, 0.3834], ["Si", 0.3544, 0.6292, 0.3855], ["Si", 0.6276, 0.387, 0.3902], ["Si", 0.8715, 0.1399, 0.3831], ["Si", 0.635, 0.8544, 0.3748], ["Si", 0.8795, 0.617, 0.379], ["Si", 0.0028, 0.2497, 0.3398], ["Si", 0.2464, 0.9957, 0.3401], ["Si", 0.999, 0.7503, 0.3384], ["Si", 0.2466, 0.4907, 0.3423], ["Si", 0.5072, 0.259, 0.3419], ["Si", 0.7526, 0.0033, 0.3391], ["Si", 0.4888, 0.7412, 0.3395], ["Si", 0.7448, 0.4974, 0.3402], ["Si", 0.125, 0.125, 0.2974], ["Si", 0.375, 0.375, 0.2974], ["Si", 0.125, 0.625, 0.2974], ["Si", 0.375, 0.875, 0.2974], ["Si", 0.625, 0.125, 0.2974], ["Si", 0.875, 0.375, 0.2974], ["Si", 0.625, 0.625, 0.2974], ["Si", 0.875, 0.875, 0.2974], ["Si", 0.0, 0.0, 0.2549], ["Si", 0.25, 0.25, 0.2549], ["Si", 0.0, 0.5, 0.2549], ["Si", 0.25, 0.75, 0.2549], ["Si", 0.5, 0.0, 0.2549], ["Si", 0.75, 0.25, 0.2549], ["Si", 0.5, 0.5, 0.2549], ["Si", 0.75, 0.75, 0.2549], ["Si", 0.125, 0.375, 0.2124], ["Si", 0.375, 0.125, 0.2124], ["Si", 0.125, 0.875, 0.2124], ["Si", 0.375, 0.625, 0.2124], ["Si", 0.625, 0.375, 0.2124], ["Si", 0.875, 0.125, 0.2124], ["Si", 0.625, 0.875, 0.2124], ["Si", 0.875, 0.625, 0.2124], ["Si", 0.0, 0.25, 0.1699], ["Si", 0.25, 0.0, 0.1699], ["Si", 0.0, 0.75, 0.1699], ["Si", 0.25, 0.5, 0.1699], ["Si", 0.5, 0.25, 0.1699], ["Si", 0.75, 0.0, 0.1699], ["Si", 0.5, 0.75, 0.1699], ["Si", 0.75, 0.5, 0.1699], ["Si", 0.125, 0.125, 0.1274], ["Si", 0.375, 0.375, 0.1274], ["Si", 0.125, 0.625, 0.1274], ["Si", 0.375, 0.875, 0.1274], ["Si", 0.625, 0.125, 0.1274], ["Si", 0.875, 0.375, 0.1274], ["Si", 0.625, 0.625, 0.1274], ["Si", 0.875, 0.875, 0.1274], ["Si", 0.0014, 0.0062, 0.0833], ["Si", 0.2458, 0.2493, 0.083], ["Si", 0.9958, 0.5026, 0.0856], ["Si", 0.2484, 0.7532, 0.0857], ["Si", 0.4969, 0.007, 0.0843], ["Si", 0.7482, 0.25, 0.0824], ["Si", 0.499, 0.5032, 0.0843], ["Si", 0.7523, 0.7457, 0.088], ["Si", 0.1117, 0.3754, 0.0426], ["Si", 0.3733, 0.1304, 0.0377], ["Si", 0.1292, 0.8787, 0.0421], ["Si", 0.3775, 0.6369, 0.043], ["Si", 0.6206, 0.3784, 0.0398], ["Si", 0.8803, 0.1318, 0.038], ["Si", 0.6304, 0.873, 0.0494], ["Si", 0.8742, 0.6295, 0.0433], ["Si", 0.9712, 0.2887, 0.9923], ["Si", 0.2772, 0.9743, 0.9982], ["Si", 0.9831, 0.7719, 0.0022], ["Si", 0.2544, 0.4948, 0.0082], ["Si", 0.464, 0.2906, 0.9961], ["Si", 0.774, 0.968, 0.0075], ["Si", 0.4963, 0.779, 0.003], ["Si", 0.7617, 0.4941, 0.0009], ["Si", 0.5458, 0.4951, 0.8586], ["O", 0.0273, 0.7889, 0.6007], ["O", 0.1336, 0.3891, 0.8122], ["O", 0.2292, 0.9859, 0.9494], ["O", 0.283, 0.2466, 0.4748], ["O", 0.4892, 0.0714, 0.8288], ["O", 0.5175, 0.3281, 0.6103], ["O", 0.7923, 0.7426, 0.577], ["O", 0.1197, 0.2089, 0.6729], ["O", 0.1882, 0.6274, 0.6271], ["O", 0.7333, 0.1193, 0.6766], ["Si", 0.748, 0.8361, 0.868], ["Si", 0.6845, 0.6419, 0.5815], ["O", 0.6642, 0.3957, 0.7667], ["O", 0.1074, 0.0025, 0.7176], ["O", 0.214, 0.0422, 0.4499], ["O", 0.2648, 0.688, 0.8226], ["O", 0.8634, 0.3913, 0.989], ["Si", 0.3955, 0.2497, 0.7518], ["O", 0.4604, 0.9336, 0.6156], ["Si", 0.5921, 0.1064, 0.7941], ["O", 0.8865, 0.9266, 0.6889], ["O", 0.2766, 0.7511, 0.9391], ["O", 0.023, 0.9777, 0.8157], ["O", 0.7116, 0.5505, 0.957], ["O", 0.5459, 0.6223, 0.4582], ["O", 0.6574, 0.3555, 0.6845], ["Si", 0.4103, 0.2924, 0.8982], ["O", 0.9689, 0.0188, 0.4708], ["O", 0.3521, 0.1605, 0.5953], ["Nb", 0.9078, 0.4697, 0.6071], ["O", 0.7589, 0.2324, 0.4751], ["O", 0.181, 0.4475, 0.6807], ["O", 0.5799, 0.5645, 0.7116], ["Si", 0.9364, 0.736, 0.5648], ["O", 0.6858, 0.0047, 0.9686], ["O", 0.3806, 0.3468, 0.541], ["O", 0.4657, 0.297, 0.9453], ["O", 0.2876, 0.1717, 0.7291], ["O", 0.3561, 0.3889, 0.0037], ["O", 0.5929, 0.0785, 0.9005], ["Si", 0.9626, 0.8463, 0.8047], ["O", 0.9857, 0.13, 0.8775], ["O", 0.9551, 0.603, 0.6441], ["O", 0.9005, 0.4325, 0.7921], ["Si", 0.264, 0.5096, 0.6446], ["Nb", 0.6283, 0.2309, 0.6456], ["O", 0.9745, 0.2088, 0.7982], ["Si", 0.499, 0.9349, 0.4993], ["O", 0.0354, 0.7337, 0.8254], ["O", 0.3631, 0.9679, 0.5163], ["O", 0.9606, 0.5833, 0.5622], ["Si", 0.042, 0.1156, 0.8313], ["O", 0.1835, 0.1618, 0.8336], ["Si", 0.865, 0.1607, 0.5858], ["O", 0.8779, 0.8722, 0.9887], ["O", 0.6413, 0.9723, 0.778], ["Si", 0.4671, 0.0445, 0.8777], ["O", 0.2848, 0.4017, 0.6104], ["O", 0.2245, 0.8088, 0.4717], ["Si", 0.6395, 0.6495, 0.9286], ["O", 0.699, 0.1943, 0.813], ["Si", 0.4645, 0.6437, 0.6944], ["O", 0.2874, 0.3552, 0.8765], ["Si", 0.0137, 0.8873, 0.7107], ["O", 0.4937, 0.1312, 0.6597], ["O", 0.9176, 0.3031, 0.5818], ["Si", 0.2345, 0.9502, 0.4906], ["O", 0.7449, 0.7275, 0.4708], ["O", 0.1774, 0.8588, 0.8768], ["O", 0.7185, 0.1888, 0.595], ["O", 0.6877, 0.4957, 0.843], ["O", 0.2768, 0.0282, 0.6606], ["Nb", 0.7625, 0.3613, 0.8173], ["O", 0.9073, 0.0813, 0.5447], ["Si", 0.3839, 0.308, 0.5898], ["Si", 0.9136, 0.2342, 0.9036], ["O", 0.5885, 0.7187, 0.7839], ["O", 0.5188, 0.1675, 0.7559], ["O", 0.0818, 0.7842, 0.682], ["Si", 0.2406, 0.3003, 0.8313], ["O", 0.6027, 0.0413, 0.5079], ["O", 0.4223, 0.8565, 0.7986], ["Si", 0.1982, 0.1019, 0.6957], ["O", 0.4575, 0.5385, 0.8213], ["O", 0.7959, 0.9505, 0.8957], ["O", 0.6241, 0.0996, 0.4295], ["O", 0.4039, 0.9187, 0.8938], ["Si", 0.3921, 0.06, 0.6309], ["O", 0.5214, 0.3523, 0.8709], ["Si", 0.5887, 0.4206, 0.7243], ["O", 0.2045, 0.531, 0.9618], ["Si", 0.6304, 0.1564, 0.4765], ["O", 0.5646, 0.7389, 0.9598], ["O", 0.1341, 0.6233, 0.8896], ["O", 0.5373, 0.583, 0.8993], ["O", 0.9557, 0.376, 0.6565], ["Si", 0.7202, 0.0509, 0.9224], ["O", 0.0434, 0.346, 0.7347], ["O", 0.828, 0.8291, 0.8255], ["Si", 0.0654, 0.7028, 0.6403], ["O", 0.7412, 0.5159, 0.6039], ["Nb", 0.4096, 0.6816, 0.7902], ["O", 0.7981, 0.1743, 0.9282], ["O", 0.0991, 0.6073, 0.4409], ["O", 0.6926, 0.9076, 0.6406], ["O", 0.5077, 0.7783, 0.6783], ["Si", 0.5618, 0.8372, 0.6352], ["O", 0.3504, 0.295, 0.7973], ["O", 0.0419, 0.7115, 0.9601], ["O", 0.9049, 0.4042, 0.4431], ["O", 0.4707, 0.922, 0.4497], ["O", 0.4015, 0.8908, 0.9928], ["Si", 0.5736, 0.8581, 0.801], ["O", 0.9474, 0.8337, 0.5263], ["O", 0.8571, 0.3297, 0.8698], ["Si", 0.8016, 0.0009, 0.657], ["O", 0.446, 0.3695, 0.7263], ["O", 0.3945, 0.5632, 0.6596], ["O", 0.5772, 0.7143, 0.6059], ["Si", 0.9843, 0.9783, 0.5192], ["Si", 0.6208, 0.6871, 0.4952], ["O", 0.5508, 0.805, 0.5152], ["O", 0.3738, 0.1508, 0.8921], ["O", 0.8629, 0.8726, 0.4227], ["Si", 0.3972, 0.3254, 0.4923], ["Si", 0.155, 0.726, 0.8535], ["O", 0.6104, 0.8608, 0.8506], ["O", 0.9716, 0.8297, 0.7549], ["Si", 0.0732, 0.3454, 0.6856], ["O", 0.8963, 0.0601, 0.6224], ["O", 0.3691, 0.6609, 0.7338], ["Si", 0.2734, 0.8839, 0.9147], ["O", 0.1327, 0.9811, 0.5258], ["O", 0.6427, 0.5978, 0.5349], ["O", 0.7396, 0.7192, 0.8993], ["Si", 0.0188, 0.346, 0.7835], ["Si", 0.1629, 0.6532, 0.9378], ["O", 0.5251, 0.2563, 0.484], ["O", 0.0054, 0.2715, 0.9427], ["O", 0.3975, 0.4458, 0.4631]]}, "structure_after_r2scan": {"lattice_angstrom": [[10.88, 0.0, 0.0], [0.0, 10.88, 0.0], [0.0, 0.0, 32.012]], "sites_fractional": [["Si", 0.9657, 0.9805, 0.4203], ["Si", 0.2528, 0.1745, 0.4311], ["Si", 0.0121, 0.494, 0.4188], ["Si", 0.1961, 0.7218, 0.4293], ["Si", 0.5315, 0.9931, 0.4098], ["Si", 0.8017, 0.2994, 0.4302], ["Si", 0.485, 0.5129, 0.4304], ["Si", 0.7777, 0.7555, 0.419], ["Si", 0.1373, 0.3451, 0.3876], ["Si", 0.3867, 0.1173, 0.3783], ["Si", 0.1171, 0.8729, 0.3832], ["Si", 0.3585, 0.6274, 0.3868], ["Si", 0.6299, 0.3873, 0.3907], ["Si", 0.8745, 0.1403, 0.3834], ["Si", 0.6383, 0.8528, 0.3735], ["Si", 0.8845, 0.6154, 0.3779], ["Si", 0.0035, 0.2504, 0.3395], ["Si", 0.2475, 0.996, 0.3399], ["Si", 0.0008, 0.7512, 0.3378], ["Si", 0.2482, 0.4904, 0.3427], ["Si", 0.5087, 0.2589, 0.3418], ["Si", 0.7547, 0.0047, 0.3389], ["Si", 0.4889, 0.7406, 0.3393], ["Si", 0.7458, 0.4981, 0.34], ["Si", 0.125, 0.125, 0.2974], ["Si", 0.375, 0.375, 0.2974], ["Si", 0.125, 0.625, 0.2974], ["Si", 0.375, 0.875, 0.2974], ["Si", 0.625, 0.125, 0.2974], ["Si", 0.875, 0.375, 0.2974], ["Si", 0.625, 0.625, 0.2974], ["Si", 0.875, 0.875, 0.2974], ["Si", 0.0, 0.0, 0.2549], ["Si", 0.25, 0.25, 0.2549], ["Si", 0.0, 0.5, 0.2549], ["Si", 0.25, 0.75, 0.2549], ["Si", 0.5, 0.0, 0.2549], ["Si", 0.75, 0.25, 0.2549], ["Si", 0.5, 0.5, 0.2549], ["Si", 0.75, 0.75, 0.2549], ["Si", 0.125, 0.375, 0.2124], ["Si", 0.375, 0.125, 0.2124], ["Si", 0.125, 0.875, 0.2124], ["Si", 0.375, 0.625, 0.2124], ["Si", 0.625, 0.375, 0.2124], ["Si", 0.875, 0.125, 0.2124], ["Si", 0.625, 0.875, 0.2124], ["Si", 0.875, 0.625, 0.2124], ["Si", 0.0, 0.25, 0.1699], ["Si", 0.25, 0.0, 0.1699], ["Si", 0.0, 0.75, 0.1699], ["Si", 0.25, 0.5, 0.1699], ["Si", 0.5, 0.25, 0.1699], ["Si", 0.75, 0.0, 0.1699], ["Si", 0.5, 0.75, 0.1699], ["Si", 0.75, 0.5, 0.1699], ["Si", 0.125, 0.125, 0.1274], ["Si", 0.375, 0.375, 0.1274], ["Si", 0.125, 0.625, 0.1274], ["Si", 0.375, 0.875, 0.1274], ["Si", 0.625, 0.125, 0.1274], ["Si", 0.875, 0.375, 0.1274], ["Si", 0.625, 0.625, 0.1274], ["Si", 0.875, 0.875, 0.1274], ["Si", 0.0037, 0.0039, 0.0836], ["Si", 0.2475, 0.2487, 0.0839], ["Si", 0.9982, 0.5008, 0.0856], ["Si", 0.2501, 0.752, 0.0856], ["Si", 0.4976, 0.0052, 0.0847], ["Si", 0.7493, 0.2484, 0.0832], ["Si", 0.4997, 0.5011, 0.0843], ["Si", 0.7542, 0.7439, 0.0879], ["Si", 0.1182, 0.3749, 0.0429], ["Si", 0.3724, 0.1289, 0.0385], ["Si", 0.1317, 0.8774, 0.0415], ["Si", 0.3776, 0.6338, 0.0428], ["Si", 0.6201, 0.3728, 0.0403], ["Si", 0.882, 0.1304, 0.0393], ["Si", 0.6303, 0.8707, 0.0497], ["Si", 0.8755, 0.6259, 0.0429], ["Si", 0.977, 0.2854, 0.9952], ["Si", 0.2828, 0.9715, 0.998], ["Si", 0.9844, 0.7704, 0.0027], ["Si", 0.2567, 0.494, 0.0063], ["Si", 0.4615, 0.2859, 0.9972], ["Si", 0.7752, 0.9673, 0.0091], ["Si", 0.4991, 0.7729, 0.0033], ["Si", 0.764, 0.4852, 0.0023], ["Si", 0.566, 0.4782, 0.8593], ["O", 0.0566, 0.7856, 0.6018], ["O", 0.1674, 0.3796, 0.8068], ["O", 0.2426, 0.9854, 0.9481], ["O", 0.2803, 0.2359, 0.4767], ["O", 0.5177, 0.0494, 0.8277], ["O", 0.5325, 0.3262, 0.6071], ["O", 0.8197, 0.7432, 0.5809], ["O", 0.1461, 0.2017, 0.675], ["O", 0.2153, 0.6255, 0.6325], ["O", 0.7545, 0.1246, 0.6731], ["Si", 0.7738, 0.8226, 0.8724], ["Si", 0.7112, 0.6425, 0.5827], ["O", 0.7032, 0.3795, 0.7652], ["O", 0.1314, 0.9962, 0.7201], ["O", 0.2279, 0.0314, 0.4482], ["O", 0.3037, 0.6721, 0.8307], ["O", 0.8685, 0.3864, 0.9887], ["Si", 0.4287, 0.2339, 0.753], ["O", 0.4815, 0.9295, 0.6174], ["Si", 0.6233, 0.0894, 0.7946], ["O", 0.9129, 0.9374, 0.6861], ["O", 0.2791, 0.7492, 0.9386], ["O", 0.0241, 0.98, 0.8154], ["O", 0.7075, 0.5369, 0.9587], ["O", 0.5445, 0.6051, 0.4649], ["O", 0.6814, 0.3584, 0.6818], ["Si", 0.4208, 0.2749, 0.8988], ["O", 0.9831, 0.0173, 0.4691], ["O", 0.3674, 0.156, 0.5961], ["Nb", 0.9339, 0.4686, 0.6054], ["O", 0.7602, 0.2325, 0.475], ["O", 0.2089, 0.4392, 0.6847], ["O", 0.6051, 0.5577, 0.7154], ["Si", 0.9618, 0.7376, 0.5661], ["O", 0.6917, 0.0033, 0.9688], ["O", 0.3807, 0.344, 0.5407], ["O", 0.4666, 0.2612, 0.9468], ["O", 0.3159, 0.1626, 0.7304], ["O", 0.3645, 0.398, 0.9949], ["O", 0.6119, 0.0743, 0.8992], ["Si", 0.9818, 0.8421, 0.8043], ["O", 0.012, 0.1263, 0.8796], ["O", 0.98, 0.5985, 0.6441], ["O", 0.9299, 0.4377, 0.7952], ["Si", 0.2887, 0.5038, 0.648], ["Nb", 0.6477, 0.2357, 0.6425], ["O", 0.9849, 0.2152, 0.8009], ["Si", 0.51, 0.9278, 0.4991], ["O", 0.0866, 0.7429, 0.8145], ["O", 0.3737, 0.959, 0.5161], ["O", 0.9851, 0.5848, 0.562], ["Si", 0.0548, 0.1143, 0.8318], ["O", 0.1981, 0.1523, 0.8292], ["Si", 0.8806, 0.1623, 0.5823], ["O", 0.8789, 0.8715, 0.9907], ["O", 0.6751, 0.954, 0.7798], ["Si", 0.4887, 0.031, 0.8766], ["O", 0.3017, 0.3978, 0.6127], ["O", 0.2294, 0.801, 0.4724], ["Si", 0.6458, 0.6414, 0.93], ["O", 0.7249, 0.1814, 0.8144], ["Si", 0.4906, 0.6354, 0.6969], ["O", 0.3007, 0.3401, 0.8757], ["Si", 0.0294, 0.8884, 0.7114], ["O", 0.5157, 0.1339, 0.6586], ["O", 0.9362, 0.3036, 0.5797], ["Si", 0.2458, 0.9433, 0.4897], ["O", 0.7476, 0.7173, 0.4675], ["O", 0.201, 0.8623, 0.874], ["O", 0.735, 0.1921, 0.5919], ["O", 0.7082, 0.4709, 0.8443], ["O", 0.3015, 0.0216, 0.6624], ["Nb", 0.796, 0.3472, 0.8179], ["O", 0.9212, 0.0848, 0.5412], ["Si", 0.396, 0.3042, 0.5892], ["Si", 0.9352, 0.2267, 0.9062], ["O", 0.6157, 0.701, 0.7887], ["O", 0.5492, 0.1473, 0.7558], ["O", 0.0965, 0.7802, 0.6846], ["Si", 0.2651, 0.2862, 0.8292], ["O", 0.6112, 0.0367, 0.5075], ["O", 0.4507, 0.8408, 0.7995], ["Si", 0.2236, 0.0942, 0.6978], ["O", 0.4846, 0.5142, 0.819], ["O", 0.8153, 0.9423, 0.8985], ["O", 0.6252, 0.0978, 0.4294], ["O", 0.4263, 0.9083, 0.896], ["Si", 0.4137, 0.0573, 0.6317], ["O", 0.5358, 0.3419, 0.8761], ["Si", 0.6203, 0.4116, 0.7251], ["O", 0.1948, 0.5351, 0.9619], ["Si", 0.6337, 0.1537, 0.4763], ["O", 0.5648, 0.7299, 0.9598], ["O", 0.131, 0.6341, 0.888], ["O", 0.5535, 0.5788, 0.8962], ["O", 0.9899, 0.3714, 0.6532], ["Si", 0.7358, 0.045, 0.9232], ["O", 0.0507, 0.3381, 0.7334], ["O", 0.8656, 0.8015, 0.8332], ["Si", 0.0888, 0.6997, 0.6423], ["O", 0.767, 0.5154, 0.6047], ["Nb", 0.4372, 0.6652, 0.7926], ["O", 0.8172, 0.1658, 0.9288], ["O", 0.1007, 0.6047, 0.4412], ["O", 0.7127, 0.9065, 0.642], ["O", 0.5325, 0.7698, 0.6797], ["Si", 0.5837, 0.8333, 0.6367], ["O", 0.3842, 0.2741, 0.7993], ["O", 0.0404, 0.7198, 0.9586], ["O", 0.9057, 0.4054, 0.4431], ["O", 0.4819, 0.9129, 0.4496], ["O", 0.4057, 0.8857, 0.9928], ["Si", 0.6014, 0.8434, 0.8034], ["O", 0.9645, 0.8349, 0.5275], ["O", 0.8824, 0.3221, 0.8718], ["Si", 0.8216, 0.0044, 0.6546], ["O", 0.4798, 0.355, 0.7286], ["O", 0.4222, 0.5518, 0.6623], ["O", 0.6018, 0.7129, 0.6067], ["Si", 0.9989, 0.979, 0.5174], ["Si", 0.6314, 0.6801, 0.496], ["O", 0.5639, 0.7996, 0.5159], ["O", 0.3887, 0.1362, 0.8858], ["O", 0.8631, 0.8743, 0.4251], ["Si", 0.3956, 0.3169, 0.4919], ["Si", 0.1816, 0.7272, 0.852], ["O", 0.6392, 0.8483, 0.8527], ["O", 0.9687, 0.837, 0.7542], ["Si", 0.098, 0.3391, 0.6858], ["O", 0.9116, 0.0595, 0.6181], ["O", 0.3935, 0.653, 0.7359], ["Si", 0.2897, 0.8819, 0.9145], ["O", 0.1463, 0.9825, 0.5249], ["O", 0.6706, 0.599, 0.5362], ["O", 0.7559, 0.7106, 0.9051], ["Si", 0.0413, 0.3467, 0.7828], ["Si", 0.1599, 0.6578, 0.9369], ["O", 0.5247, 0.2487, 0.4852], ["O", 0.0214, 0.2646, 0.9464], ["O", 0.3933, 0.4319, 0.4602]]}, "definitions": "The barrier for holes is the channel's valence edge less the insulator's, and that for electrons is the insulator's conduction edge less the channel's. By our own rule, the glass's valence edge passes over one filled level for every 20 anions, which in oxides usually puts it 0.2 to 0.7 eV under the highest, and with nitrogen can put it further. Its conduction edge passes over up to as many empty levels that are spread over fewer than ten atoms.", "run_times": ["r²SCAN and HSE06 on the channel's crystal in our DFT code (8 atoms): 26 s on 16 vCPUs (Intel Xeon).", "melt, quench and vibrations of the glass with PET-MAD, 6 runs (113 atoms): 2,603 to 3,051 s each on 4 vCPUs (AMD EPYC).", "r²SCAN relaxation of the glass in our DFT code, 6 runs (113 atoms): 96 to 999 s each on 16 vCPUs (AMD EPYC, Intel Xeon).", "levels of the glass in our DFT code, once with HSE06 and twice with dielectric-dependent PBE0, 6 runs (113 atoms): 192 to 512 s each on 16 vCPUs (AMD EPYC, Intel Xeon).", "melt and quench of the insulator on the channel with PET-MAD, 10 runs (229 atoms): 952 to 2,413 s each on 16 vCPUs (AMD EPYC).", "r²SCAN relaxation of the stack in our DFT code, 10 runs (229 atoms): 85 to 433 s each on 16 vCPUs (AMD EPYC, Intel Xeon)."]}